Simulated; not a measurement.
{"formula": "Nb4Co2C", "space_group": "Fd-3m", "property": "magnetic moments under pressure", "method": {"name": "r²SCAN, from cells of slightly less and more volume with the shape and atoms relaxed, at 0 K", "program": "dft", "known_error": "In our tests of r²SCAN on three strongly magnetic metals, the net moment's fall with pressure was within 12% of the measured one in two of them, but three times too small in YFe₂, and in 29 crystals whose d ln m/d ln V was 1 or more, another meta-GGA found no magnetic order in half, and typically differed by a factor of two in the rest."}, "notes": ["The remaining notes are on the crystal's structure and ground state.", "r²SCAN puts the magnetic metals Cr, Fe and Co too low in energy beside many of their compounds, so one that has been made can seem unstable, most of all where that element is among its competing phases.", "r²SCAN can give a metal moments that are too large, or that the real one lacks, and can choose the wrong order."], "values": {"log_moment_slope_with_log_volume": 1.72, "hydrostatic_bulk_modulus_GPa": 216}, "structure": {"origin_choice": 2, "cell": {"a": 11.683}, "sites": [["Nb", "16c", 0, 0, 0], ["Nb", "48f", 0.4391, 0.125, 0.125], ["Co", "32e", 0.2071, 0.2071, 0.2071], ["C", "16d", 0.5, 0.5, 0.5]], "relaxed_in": "r²SCAN", "starting_structure": "a calculated one from the Materials Project"}, "ground_state": {"method": "r²SCAN", "program": "dft", "energy_above_hull_meV_per_atom": 25, "magnetic_order": "ferromagnetic"}, "notes_on_the_results": {"notes": ["With 2% less and more volume (steps of 0.02 in ln V), and the shape and atoms relaxed, in the same magnetic order, the pressure changes by +4.49 and −4.15 GPa, which is a bulk modulus of 216 GPa.", "The integral of the spin density's size, which is 0.62 μB per atom, changes by −3.55% when squeezed and by +3.31% when stretched, so d ln m/d ln V is 1.72. The net moment changes by −0.081 and +0.068 μB per formula unit."]}, "run_times": {"this_property": ["r²SCAN relaxation in a fixed cell, 3 runs (28 atoms, 6×6×6 k-mesh, spin-polarised): from 20 s (1 step) to 43 s (3 steps) on 16 vCPUs (AMD EPYC), summing to 1.8 min."]}}